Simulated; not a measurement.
{"film": "amorphous In₂O₃", "defect": "an oxygen vacancy", "method": "Plane-wave PAW DFT in VASP 6.6.1, with the potentials In_d, Ga_d_GW, Zn, O and H, at 450 eV, in a periodic amorphous cell of about 72 metal atoms, made self-consistent at the one k-point (¼, ¼, ¼). Each run begins with a rough one in PBEsol, which in a charged cell gives a BRMIX warning, as it starts from neutral atoms. Every run is a single point at a structure that r²SCAN relaxed in our DFT code, in a cell that a learned potential had quenched. A defect's structure is a minimum from a search about one site. It needn't be the lowest there, nor its charge the stable one. The cell has one defect for about 100 O, and a uniform background cancels any charge. Its O are matched to the perfect film's by the least movement, which also names any vacant site, and a distance from the defect is from the nearest of that site and its H. r²SCAN and LAK are meta-GGAs, and HSE06 is a screened hybrid. A shift is a core electron's binding energy, as XPS sees it, less its element's mean in the perfect cell. An initial-state shift has no hole, and is that of the depth of r²SCAN's 1s level, for the metals too. A shift with the hole comes from the cost in total energy of taking an electron from one atom's O 1s, In 3d, Ga 2p or Zn 2p shell and out of the cell, while the valence electrons relax, without spin, and the atoms and the other core electrons are held. That cost less the 1s level's depth is set against its mean over eight O, or two atoms of that metal, drawn at random from the perfect cell, and the difference is added to the initial-state shift. A defect's cell is aligned with the perfect one on the levels of the half of the atoms that lie furthest from the defect. The atoms described are any hydroxyl's O, the nearest metal to any H on metal and, where electrons are trapped, the nearby metal or pair of metals whose spheres gain most s electrons in r²SCAN. Beside an H, those must also match the metals that hold the electrons in our DFT code. If that leaves no O or no metal, the most changed one is added, which is that within 4 Å whose 1s level the defect moves most, up or down. In, Ga and Zn count as bonded to O within 2.65, 2.35 and 2.5 Å, and to H within 2.45, 2.2 and 2.25, and H to O within 1.3.", "film's_making": "The film is modelled by 7 cubic, periodic and stoichiometric cells of 180 atoms, with no surface and no hydrogen of their own. A learned potential cooled each from a melt, at 30 K/ps from 1,900 to 700 K, at no pressure. Most compositions were cooled more slowly, but those like this one then tend to crystallise. 5 more of this film's cells were dropped for beginning to crystallise. r²SCAN relaxed the cells to zero pressure, though a cube keeps a shear stress of about 1 GPa, and aged them: it put a vacancy (neutral, and +2) or a proton at each O, or a hydride beside each metal atom, relaxed, undid that and relaxed again, and kept any form that was over 0.04 eV lower with no O–O or metal–metal bond. A wider search can still find lower ones. A sputtered or ALD film isn't made so, and its structure may differ.", "known_errors": "An initial-state shift can have the wrong sign beside a defect: in our first 450 or so defects, r²SCAN's hole added 0.4 to 1.0 eV at a hydroxyl, and took 0.3 to 1.0 eV from a metal with trapped electrons, 0.2 ± 0.1 from a hydride's metal and 0.1 ± 0.2 from an O beside a vacancy. Beside a charged defect that was alone, with no free carriers, the shifts would be roughly 0.2 eV higher for each positive charge and lower for each negative one, which can be 100% of them, and that isn't added. The few drawn atoms leave the zero of the shifts with a hole unsure by about 0.04 eV, or 8% of a shift of 0.5 eV. In five defects' cells, a cutoff of 600 eV or four k-points moved r²SCAN's shifts by at most 0.01 eV, or 2% of their mean size. Between gases, such shifts were within about 5% of those of PySCF with all electrons, though each metal had only two or three gases. No larger cell was tried, and no second code has repeated a film.", "lab_check": "Against hydroxyls' measured O 1s shifts in eight crystalline hydroxides and oxyhydroxides, r²SCAN's were 14% (0.16 eV) off on average, mostly too small, which passes our bar of 25%. LAK's and HSE06's were 12% off. In amorphous InGaZnO₄, ZnGa₂O₄ and ZnAl₂O₄, seven separations of O 1s from a metal's line, less the same in that metal's own oxide, were 92% (0.23 eV) off in r²SCAN, which misses that bar, though the sources themselves scatter by 0.1 to 0.3 eV. The shifts of metal–metal bonds in GaSe and InSe had the right sign and were 33% too small, but are too few for a test. No shift at a vacancy or a hydride was checked.", "series": "XPS shifts: oxygen vacancies in amorphous In₂O₃", "cell": {"name": "cell 1, site 90", "atoms_with_no_defect": "In72 O108", "side_Å": 13.46, "film's_density_g/cm³": 6.77}, "charge": "+2", "metals_about_the_vacant_site_in_the_perfect_film": "In4", "atoms_within_4_Å_of_the_defect_or_described_below,_by_their_numbers_in_this_cell,_xyz_in_Å": "the vacant site: 0.00 0.00 0.00; O 73: -0.96 1.46 -0.91; O 155: 1.82 0.10 0.80; In 46: -1.99 -0.06 0.18; In 40: 1.09 2.04 0.43; O 172: -1.22 -1.46 1.60; In 61: 0.96 -1.43 1.87; O 147: -1.50 -1.97 -0.89; In 18: 0.05 0.59 -2.59; O 145: 1.94 1.41 -1.65; O 124: 0.84 -1.41 -2.46; O 128: -0.25 2.13 2.05; In 43: 0.44 -2.94 -1.12; O 89: 1.70 -2.93 0.54; In 27: 3.46 0.45 -0.55; O 122: -2.92 0.74 1.94; O 171: 0.44 -0.47 3.62; O 86: -3.50 0.10 -1.31; O 78: -1.47 -0.73 -3.52", "about_this_form": ["The film doesn't go back once this defect is undone, so its changes include a lasting rearrangement."], "atoms": [{"line": "O 1s of atom 73", "is": "the most changed O within 4 Å", "neighbours_(and_how_many_O_each_metal_has)": "In at 2.13 Å (5 O), In at 2.15 Å (6 O), In at 2.51 Å (6 O), In at 2.54 Å (6 O)", "from_the_defect_Å": 1.97, "in_the_perfect_film": "In at 2.10 Å (6 O), In at 2.11 Å (6 O), In at 2.13 Å (6 O)", "moved_from_there_Å": 0.79, "initial-state_shift_in_r²SCAN_eV": 0.7, "of_which_the_change_from_the_perfect_film_eV": 0.85, "shift_with_the_hole_eV": {"r²SCAN": 0.43, "LAK": 0.47, "HSE06": 0.43}}, {"line": "In 3d of atom 46", "is": "the most changed metal within 4 Å", "neighbours": "O at 2.12, 2.13, 2.14, 2.15 and 2.25 Å; nearest metal In at 3.23 Å", "from_the_defect_Å": 2.0, "in_the_perfect_film": "O at 2.07, 2.11, 2.11, 2.16 and 2.33 Å; nearest metal In at 3.21 Å", "moved_from_there_Å": 0.25, "initial-state_shift_in_r²SCAN_eV": 0.6, "of_which_the_change_from_the_perfect_film_eV": 0.41, "shift_with_the_hole_eV": {"r²SCAN": 0.53, "LAK": 0.55, "HSE06": 0.56}}], "other_atoms_within_4_Å": {"columns": "the atom (and its neighbours), its distance from the defect in Å, its initial-state shift in r²SCAN, and the change in that from the perfect film, in eV", "rows": ["O 155 (In3, was In4) 1.99 -0.20 0.01", "In 40 (6 O) 2.35 0.17 -0.06", "O 172 (In4) 2.48 0.44 0.73", "In 61 (5 O, was 6 O) 2.55 -0.02 -0.02", "O 147 (In4) 2.63 0.15 0.22", "In 18 (6 O) 2.66 0.41 0.07", "O 145 (In4) 2.92 0.05 -0.23", "O 124 (In4) 2.95 0.25 -0.14", "O 128 (In3) 2.97 -0.19 -0.33", "In 43 (5 O) 3.18 0.04 0.03", "O 89 (In4) 3.43 0.50 0.04", "In 27 (5 O) 3.54 -0.22 -0.11", "O 122 (In4) 3.58 0.38 -0.02", "O 171 (In4) 3.68 -0.33 -0.18", "O 86 (In4) 3.74 0.13 0.27", "O 78 (In4) 3.89 0.08 0.07"]}, "initial-state_shifts_in_r²SCAN_of_the_cell's_107_O": {"mean_change_from_the_perfect_film_of_the_12_within_4_Å_eV": 0.11, "greatest_eV": {"here": 0.92, "at_the_same_sites_in_the_perfect_film": 0.79}, "number_over_+0.8_eV": {"here": 1, "at_the_same_sites_in_the_perfect_film": 0}}, "rough_addition_to_the_shifts_beside_the_defect_if_it_were_alone,_with_no_background_or_free_carriers,_as_a_point_charge_in_the_film's_calculated_static_permittivity_eV": 0.31, "mean_seconds_for_one_hole_on_16_vCPUs,_with_the_last_two_starting_from_r²SCAN's_orbitals": {"the start in PBEsol": 272, "r²SCAN": 386, "LAK": 546, "HSE06": 2348}, "run_times": ["r²SCAN ground state, with core levels and field gradients, in VASP, 2 runs (179 to 180 atoms): 531 to 620 s each on 16 vCPUs (Intel Xeon).", "single points with a core hole in r²SCAN, then LAK, then HSE06, in VASP, 2 runs (179 atoms): 3,544 to 3,563 s each on 16 vCPUs (Intel Xeon).", "LAK ground state, with core levels and field gradients, in VASP (179 atoms): 835 s on 16 vCPUs (AMD EPYC).", "HSE06 ground state, with core levels and field gradients, in VASP (179 atoms): 3,055 s on 16 vCPUs (AMD EPYC)."]}